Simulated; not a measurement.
{"formula": "MoPdP2", "space_group": "P6_3/mmc", "property": "band gap", "method": {"name": "HSE06, without phonons or spin–orbit coupling", "program": "dft", "known_error": "In our tests HSE06 closed several narrow gaps, of up to 0.3 eV, and an optical one of 0.75 eV. A zero can also be false where the real crystal has a lower symmetry."}, "structure": {"cell": {"a": 3.424, "c": 11.867}, "sites": [["Mo", "2b", 0, 0, 0.25], ["Pd", "2a", 0, 0, 0], ["P", "4f", "1/3", "2/3", 0.1276]], "relaxed_in": "r²SCAN", "starting_structure": "a calculated one from the Alexandria database"}, "values": {"band_gap_eV": 0.0}, "ground_state": {"method": "r²SCAN", "program": "dft", "energy_above_hull_meV_per_atom": 76, "band_gap_eV": 0.0, "magnetic_order": "none"}, "run_times": {"this_property": ["HSE06 single point with band energies (8 atoms, 192 k-points, bands at 5 k-points): 30 s on 16 vCPUs (AMD EPYC)."]}}